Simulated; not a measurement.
{"formula": "Np2BrCl5", "space_group": "Pm", "property": "Bader charges", "method": {"name": "r²SCAN+U (U = 1 eV on Np), with Bader's analysis of the density", "program": "our DFT code", "known_error": "In our tests on over 100 crystals, our DFT code's and VASP's mean charges of an element differed by 0.01 e in the median, and by about 0.3 e at most, in perchlorates, where our DFT code's match a calculation with all the electrons."}, "notes": ["A Bader charge is not an oxidation state: in a salt it's usually smaller, and in an alloy it also counts how the atoms share the space.", "Our own script averages the atoms' charges, and gives any maximum of the density on a bond between two like atoms of a non-metal or metalloid to those atoms.", "The values leave out spin–orbit coupling.", "The remaining notes are on the crystal's structure and ground state.", "The ground state's moments on neptunium are the spins alone, without the orbital moments that spin–orbit coupling brings. The real moments on neptunium, and their order, may be quite different, or they may vanish.", "With spin–orbit coupling a gap in r²SCAN+U is usually too narrow, so it needn't be nearer the real one than the gap without.", "r²SCAN+U can choose the wrong magnetic order, or give one to a crystal that really has none."], "caution": "The crystal's structure or ground state is in some doubt; see the notes after the results.", "values": {"mean_charges_e": {"Np": 2.11, "Br": -0.65, "Cl": -0.71}, "mean_basin_volumes_Å3": {"Np": 20.1, "Br": 32.1, "Cl": 26.9}}, "structure": {"cell": {"a": 7.449, "b": 4.32, "c": 7.586, "beta": 118.64}, "sites": [["Np", "1a", 0, 0, 0], ["Np", "1b", 0.3364, 0.5, 0.6686], ["Br", "1a", 0.389, 0, 0.4125], ["Cl", "1a", 0.0613, 0, 0.6372], ["Cl", "1a", 0.5804, 0, 0.9404], ["Cl", "1b", 0.2729, 0.5, 0.0176], ["Cl", "1b", 0.7627, 0.5, 0.7358], ["Cl", "1b", 0.977, 0.5, 0.2502]], "relaxed_in": "r²SCAN+U (U = 1 eV on Np)", "starting_structure": "a calculated one from the Open Quantum Materials Database"}, "ground_state": {"method": "r²SCAN+U", "program": "our DFT code", "energy_above_hull_meV_per_atom": 3, "magnetic_order": "ferromagnetic"}, "notes_on_the_results": {"notes": ["The basins leave out 4% of the cell, where the density is under 0.001 electrons per bohr³.", "The remaining notes are on the crystal's structure and ground state.", "An order of the f orbitals shifts atoms by up to 0.02 Å, which is averaged out in the structure that is given."]}, "run_times": {"this_property": ["Our DFT code, r²SCAN+U single point with Bader charges (8 atoms, 200 k-points, spin-polarised): 1.9 min on 16 vCPUs (Intel Xeon)."]}}